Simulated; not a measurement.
{"formula": "SrMgSi2P4", "space_group": "I-4", "property": "Raman spectrum", "method": {"name": "harmonic modes at Γ, from force constants, Born charges and Raman tensors by perturbation theory in r²SCAN, with Placzek's formula for a powder's areas at 532 nm and 300 K, off resonance", "program": "The DFT code, with our own scripts for the modes, their symmetries and their areas", "known_error": "In our tests on 40 insulators, half of 110 measured Raman lines were met within 1.4%, and nine in ten within 7%; the line of largest area was the one that is measured strongest in 8 of 10 crystals (whose spectra we took from memory), and no efficiency was set against a measured one."}, "notes": ["Strongest means of largest area. Widths aren't calculated, and a narrow line may stand taller.", "Only a few kinds of bond are examined in naming a mode's motion, so it may also stretch others.", "Stability away from Γ wasn't calculated.", "The remaining notes are on the crystal's structure and ground state.", "The gap in r²SCAN is typically 20 to 30% too narrow, by our tests."], "caution": "Some of these results are doubtful; see the notes after them.", "structure": {"cell": {"a": 6.425, "c": 8.398}, "sites": [["Sr", "2a", 0, 0, 0], ["Mg", "2c", 0, 0.5, 0.25], ["Si", "2b", 0, 0, 0.5], ["Si", "2d", 0, 0.5, 0.75], ["P", "8g", 0.1786, 0.229, 0.6436]], "relaxed_in": "r²SCAN", "starting_structure": "a calculated one from the Open Quantum Materials Database"}, "values": {"lines_allowed_by_symmetry": 15, "strongest_line_cm-1": 190, "strongest_line_percent_of_area": 21, "strongest_line_efficiency_1e-9_per_cm_per_sr": 670, "total_efficiency_1e-9_per_cm_per_sr": 3200, "lines": [{"frequency_cm-1": 98, "symmetry": "B", "area_percent_of_strongest": 11, "kinetic_energy_and_motion": "Sr 65%, P 18%, Si 16%"}, {"frequency_cm-1": 104, "symmetry": "E", "area_percent_of_strongest": 20, "kinetic_energy_and_motion": "P 55%, Sr 31%"}, {"frequency_cm-1": 132, "symmetry": "B", "area_percent_of_strongest": 13, "kinetic_energy_and_motion": "Mg 89%"}, {"frequency_cm-1": 179, "symmetry": "E", "area_percent_of_strongest": 21, "kinetic_energy_and_motion": "Mg 35%, P 34%, Si 21%"}, {"frequency_cm-1": 190, "symmetry": "A", "area_percent_of_strongest": 100, "kinetic_energy_and_motion": "P 100%"}, {"frequency_cm-1": 209, "symmetry": "E", "area_percent_of_strongest": 8, "kinetic_energy_and_motion": "P 43%, Mg 31%, Sr 24%"}, {"frequency_cm-1": 233, "symmetry": "B", "area_percent_of_strongest": 62, "kinetic_energy_and_motion": "P 70%, Si 27%"}, {"frequency_cm-1": 260, "symmetry": "E", "area_percent_of_strongest": 24, "kinetic_energy_and_motion": "P 43%, Si 33%, Mg 19%"}, {"frequency_cm-1": 302, "symmetry": "B", "area_percent_of_strongest": 28, "kinetic_energy_and_motion": "Si 50%, P 47%"}, {"frequency_cm-1": 304, "symmetry": "A", "area_percent_of_strongest": 100, "kinetic_energy_and_motion": "P 100%"}, {"frequency_cm-1": 376, "symmetry": "B", "area_percent_of_strongest": 7, "kinetic_energy_and_motion": "P 62%, Si 38%; stretches Si–P"}, {"frequency_cm-1": 396, "symmetry": "A", "area_percent_of_strongest": 10, "kinetic_energy_and_motion": "P 100%; stretches Si–P"}, {"frequency_cm-1": 449, "symmetry": "E", "area_percent_of_strongest": 41, "kinetic_energy_and_motion": "Si 62%, P 38%; stretches Si–P"}, {"frequency_cm-1": 487, "symmetry": "B", "area_percent_of_strongest": 22, "kinetic_energy_and_motion": "P 53%, Si 47%; stretches Si–P"}, {"frequency_cm-1": 507, "symmetry": "E", "area_percent_of_strongest": 12, "kinetic_energy_and_motion": "Si 55%, P 45%; stretches Si–P"}], "optical_modes_by_where_symmetry_allows_them": {"Raman": "3A", "Raman and infrared": "6B + 6E"}, "mean_electronic_permittivity": 8.95}, "ground_state": {"method": "r²SCAN", "program": "dft", "energy_above_hull_meV_per_atom": 85, "magnetic_order": "none"}, "notes_on_the_results": {"notes": ["The line at 304 cm⁻¹ is 100% as strong as the strongest, so a small error could make them change places.", "In the vibration at 190 cm⁻¹, with the largest move of an atom taken as 0.1 Å, the first-order changes of length include +0.06 Å for Mg–P (2.69 Å long) and −0.07 to +0.09 Å for Sr–P (2.96 to 3.53 Å long, and changing most at 3.53).", "For the three strongest lines, the sites with at least 15% of the kinetic energy are: P (100%) in the A line at 190 cm⁻¹; P (100%) in the A line at 304 cm⁻¹; P (70%) and Si2 (20%) in the B line at 233 cm⁻¹. An element's sites are numbered in the structure's order.", "With a least direct gap of only 1.56 eV in r²SCAN, the Raman strengths are rough, and in our test a gap of 1.2 eV gave ZnO the wrong strongest line. They grow fast as a gap narrows, so any error in the gap shows in them, and a laser of 2.33 eV that is near the real gap, or above it, gives other strengths, by resonance.", "Polar modes are given at their transverse frequencies, with only the Raman area that is scattered within about 15 cm⁻¹ of those. Their longitudinal and oblique waves scatter at other frequencies, up to 534 cm⁻¹, and are left out of the lines, the total and the shares."]}, "run_times": {"this_property": ["r²SCAN DFPT Γ-point phonons, permittivity and Born charges with their ground state (8 atoms, 108 k-points, further k-points of its own for the field's response): 21 s on 16 vCPUs (AMD EPYC).", "r²SCAN DFPT Raman tensors and χ⁽²⁾ with their ground state (8 atoms, 4×4×4 k-mesh, 6×6×6 k-mesh for the density and further k-points of its own for the field's response): 2.6 min on 16 vCPUs (Intel Xeon).", "Together these used 48 vCPU-minutes."]}}